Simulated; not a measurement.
{"formula": "Sc6AuAs2Se3", "space_group": "C2/m", "property": "Bader charges", "method": {"name": "r²SCAN, with Bader's analysis of the density", "program": "our DFT code", "known_error": "In our tests on over 100 crystals, our DFT code's and VASP's mean charges of an element differed by 0.01 e in the median, and by about 0.3 e at most, in perchlorates, where our DFT code's match a calculation with all the electrons."}, "notes": ["A Bader charge is not an oxidation state: in a salt it's usually smaller, and in an alloy it also counts how the atoms share the space.", "Our own script averages the atoms' charges, and gives any maximum of the density on a bond between two like atoms of a non-metal or metalloid to those atoms.", "Electrons between the atoms, as in an electride, count as an atom's unless the density has a maximum there.", "The values leave out spin–orbit coupling."], "values": {"mean_charges_e": {"Sc": 1.64, "Au": -1.88, "As": -1.81, "Se": -1.46}, "mean_basin_volumes_Å3": {"Sc": 11.3, "Au": 32.2, "As": 30.0, "Se": 29.6}}, "structure": {"cell": {"a": 17.035, "b": 3.841, "c": 7.841, "beta": 104.32}, "sites": [["Sc", "4i", 0.1664, 0, 0.0884], ["Sc", "4i", 0.1715, 0, 0.5746], ["Sc", "4i", 0.4995, 0, 0.75], ["Au", "2a", 0, 0, 0], ["As", "4i", 0.3346, 0, 0.6685], ["Se", "2c", 0, 0, 0.5], ["Se", "4i", 0.3315, 0, 0.1698]], "relaxed_in": "r²SCAN", "starting_structure": "a calculated one from the Alexandria database"}, "ground_state": {"method": "r²SCAN", "program": "our DFT code", "energy_above_hull_meV_per_atom": 46, "magnetic_order": "none"}, "run_times": {"this_property": ["Our DFT code, r²SCAN single point with Bader charges (12 atoms, 405 k-points): 21 s on 16 vCPUs (AMD EPYC)."]}}